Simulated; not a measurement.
{"formula": "BaSrFeO4", "space_group": "Cmcm", "property": "Bader charges", "method": {"name": "r²SCAN+U (U = 2.5 eV on Fe), with Bader's analysis of the density", "program": "our DFT code", "known_error": "In our tests on over 100 crystals, our DFT code's and VASP's mean charges of an element differed by 0.01 e in the median, and by about 0.3 e at most, in perchlorates, where our DFT code's match a calculation with all the electrons."}, "notes": ["Sites are numbered by element in the order of the structure's list, and are given only where an element's atoms differ by 0.05 e or more.", "A Bader charge is not an oxidation state: in a salt it's usually smaller, and in an alloy it also counts how the atoms share the space.", "Our own script averages the atoms' charges, and gives any maximum of the density on a bond between two like atoms of a non-metal or metalloid to those atoms.", "Electrons between the atoms, as in an electride, count as an atom's unless the density has a maximum there.", "The remaining notes are on the crystal's structure and ground state.", "r²SCAN+U can choose the wrong magnetic order, or give one to a crystal that really has none."], "caution": "The crystal's structure or ground state is in some doubt; see the notes after the results.", "structure": {"cell": {"a": 5.57, "b": 12.766, "c": 5.572}, "sites": [["Ba", "4c", 0, 0.1026, 0.25], ["Sr", "4c", 0, 0.3871, 0.25], ["Fe", "4c", 0, 0.7479, 0.25], ["O", "4c", 0, 0.5943, 0.25], ["O", "4c", 0, 0.8973, 0.25], ["O", "8d", 0.25, 0.25, 0]], "relaxed_in": "r²SCAN+U (U = 2.5 eV on Fe)", "starting_structure": "a calculated one from the Alexandria database"}, "values": {"mean_charges_e": {"Ba": 1.54, "Sr": 1.61, "Fe": 1.93, "O": -1.27}, "charges_of_unlike_sites_e": {"O1": -1.32, "O2": -1.27, "O3": -1.24}, "mean_basin_volumes_Å3": {"Ba": 22.0, "Sr": 16.8, "Fe": 6.9, "O": 13.3}}, "ground_state": {"method": "r²SCAN+U", "program": "our DFT code", "energy_above_hull_meV_per_atom": 18, "magnetic_order": "ferromagnetic", "kind_of_order_is_decided_in_this_method": false}, "notes_on_the_results": {"notes": ["The remaining notes are on the crystal's structure and ground state.", "The magnetic order is undecided, since the lowest states are too close to rank with confidence.", "The crystal comes out as a metal with its U, which suits insulators: a U favours moments, and an order of charges or orbitals that would open a gap can be missed."]}, "run_times": {"this_property": ["Our DFT code, r²SCAN+U single point with Bader charges (14 atoms, 768 k-points, spin-polarised): 81 s on 16 vCPUs (AMD EPYC)."]}}